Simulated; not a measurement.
{"formula": "Rb2(OH)Br", "space_group": "P2_1/m", "property": "infrared spectrum", "method": {"name": "r²SCAN+rVV10, from the harmonic vibrations at Γ and the Born charges, with the response to a field in r²SCAN", "program": "dft", "known_error": "In our tests of r²SCAN on 200 measured infrared and Raman lines of 41 crystals, half of the frequencies were within 1.6% and nine in ten within 7%, soft ones worst, but no intensity was compared with a measurement."}, "notes": ["By symmetry, the optical modes are 10Ag + 5Bg, seen in Raman spectra alone; and 4Au + 8Bu, seen in infrared spectra alone.", "Only a few kinds of bond are examined in naming a mode's motion, so it may also stretch others.", "The lines are at their harmonic, transverse frequencies. Stability away from Γ wasn't calculated. Intensities are areas, averaged over directions and for a mole of the formula as it's written. A relative one has the largest as 100, and is null where symmetry forbids the line. Brackets give the direction of the field that is absorbed. Only the main shares of the kinetic energy are given.", "Harmonic stretches of bonds to H lie several per cent above the real ones.", "The remaining notes are on the crystal's structure and ground state.", "The gap in r²SCAN+rVV10 is typically 20 to 30% too narrow, by our tests."], "values": {"infrared_active_lines": 12, "strongest_line_cm-1": 521, "its_intensity_km_per_mol": 226, "total_intensity_km_per_mol": 761, "highest_polar_longitudinal_frequency_cm-1": 3751, "lines": [{"frequency_cm-1": 36, "symmetry": "Bg", "relative_intensity": null, "raman_active": true, "kinetic_energy": "Rb 51%, Br 45%"}, {"frequency_cm-1": 41, "symmetry": "Ag", "relative_intensity": null, "raman_active": true, "kinetic_energy": "Rb 60%, Br 35%"}, {"frequency_cm-1": 48, "symmetry": "Ag", "relative_intensity": null, "raman_active": true, "kinetic_energy": "Rb 62%, Br 33%"}, {"frequency_cm-1": 58, "symmetry": "Bu (⊥ b)", "relative_intensity": 0, "raman_active": false, "kinetic_energy": "Rb 91%"}, {"frequency_cm-1": 72, "symmetry": "Au (∥ b)", "relative_intensity": 0, "raman_active": false, "kinetic_energy": "Rb 99%"}, {"frequency_cm-1": 73, "symmetry": "Bg", "relative_intensity": null, "raman_active": true, "kinetic_energy": "Rb 84%, Br 15%"}, {"frequency_cm-1": 74, "symmetry": "Au (∥ b)", "relative_intensity": 12, "raman_active": false, "kinetic_energy": "Br 69%, Rb 29%"}, {"frequency_cm-1": 79, "symmetry": "Bg", "relative_intensity": null, "raman_active": true, "kinetic_energy": "Rb 57%, Br 40%"}, {"frequency_cm-1": 79, "symmetry": "Ag", "relative_intensity": null, "raman_active": true, "kinetic_energy": "Rb 60%, Br 40%"}, {"frequency_cm-1": 89, "symmetry": "Bu (⊥ b)", "relative_intensity": 15, "raman_active": false, "kinetic_energy": "Br 64%, Rb 36%"}, {"frequency_cm-1": 94, "symmetry": "Ag", "relative_intensity": null, "raman_active": true, "kinetic_energy": "Br 52%, Rb 47%"}, {"frequency_cm-1": 95, "symmetry": "Bu (⊥ b)", "relative_intensity": 14, "raman_active": false, "kinetic_energy": "Br 66%, Rb 33%"}, {"frequency_cm-1": 96, "symmetry": "Ag", "relative_intensity": null, "raman_active": true, "kinetic_energy": "Rb 80%, Br 17%"}, {"frequency_cm-1": 106, "symmetry": "Ag", "relative_intensity": null, "raman_active": true, "kinetic_energy": "Rb 78%, Br 21%"}, {"frequency_cm-1": 107, "symmetry": "Bu (⊥ b)", "relative_intensity": 4, "raman_active": false, "kinetic_energy": "Rb 95%"}, {"frequency_cm-1": 187, "symmetry": "Ag", "relative_intensity": null, "raman_active": true, "kinetic_energy": "O 86%", "motion": "shifts OH groups"}, {"frequency_cm-1": 195, "symmetry": "Au (∥ b)", "relative_intensity": 58, "raman_active": false, "kinetic_energy": "O 90%", "motion": "shifts OH groups"}, {"frequency_cm-1": 195, "symmetry": "Bu (⊥ b)", "relative_intensity": 49, "raman_active": false, "kinetic_energy": "O 89%", "motion": "shifts OH groups"}, {"frequency_cm-1": 196, "symmetry": "Bg", "relative_intensity": null, "raman_active": true, "kinetic_energy": "O 90%", "motion": "shifts OH groups"}, {"frequency_cm-1": 227, "symmetry": "Bu (⊥ b)", "relative_intensity": 39, "raman_active": false, "kinetic_energy": "O 84%", "motion": "shifts OH groups"}, {"frequency_cm-1": 228, "symmetry": "Ag", "relative_intensity": null, "raman_active": true, "kinetic_energy": "O 90%", "motion": "shifts OH groups"}, {"frequency_cm-1": 521, "symmetry": "Au (∥ b)", "relative_intensity": 100, "raman_active": false, "kinetic_energy": "H 97%", "motion": "turns OH groups"}, {"frequency_cm-1": 524, "symmetry": "Bg", "relative_intensity": null, "raman_active": true, "kinetic_energy": "H 97%", "motion": "turns OH groups"}, {"frequency_cm-1": 571, "symmetry": "Bu (⊥ b)", "relative_intensity": 42, "raman_active": false, "kinetic_energy": "H 97%", "motion": "turns OH groups"}, {"frequency_cm-1": 579, "symmetry": "Ag", "relative_intensity": null, "raman_active": true, "kinetic_energy": "H 96%", "motion": "turns OH groups"}, {"frequency_cm-1": 3750, "symmetry": "Ag", "relative_intensity": null, "raman_active": true, "kinetic_energy": "H 94%", "motion": "stretches O–H"}, {"frequency_cm-1": 3751, "symmetry": "Bu (⊥ b)", "relative_intensity": 3, "raman_active": false, "kinetic_energy": "H 94%", "motion": "stretches O–H"}]}, "structure": {"cell": {"a": 6.848, "b": 4.43, "c": 8.845, "beta": 108.38}, "sites": [["Rb", "2e", 0.207, 0.25, 0.3831], ["Rb", "2e", 0.2175, 0.25, 0.9643], ["O", "2e", 0.808, 0.25, 0.8291], ["H", "2e", 0.6595, 0.25, 0.7886], ["Br", "2e", 0.6764, 0.25, 0.3016]], "relaxed_in": "r²SCAN+rVV10", "starting_structure": "a calculated one from the Materials Project"}, "ground_state": {"method": "r²SCAN+rVV10", "program": "dft", "energy_above_hull_meV_per_atom": 9, "magnetic_order": "none"}, "notes_on_the_results": {"notes": ["The Born charges, as means over directions and each element's atoms, are 1.16 for Rb, −1.42 for O, 0.23 for H and −1.13 for Br."]}, "run_times": {"this_property": ["r²SCAN+rVV10 finite-difference Γ-point phonons with their ground state (10 atoms, 36 k-points): 47 s on 16 vCPUs (AMD EPYC).", "r²SCAN DFPT permittivity and Born charges with their ground state (10 atoms, 36 k-points, further k-points of its own for the field's response): 10 s on 16 vCPUs (AMD EPYC).", "Together these used 15 vCPU-minutes."]}}